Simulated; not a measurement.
{"formula": "BaZr2F11", "space_group": "Ibam", "property": "phonon spectrum", "method": {"name": "harmonic phonons by finite displacements in r²SCAN", "program": "Our DFT code for the forces and phonopy 4.13 for the interpolation, with our own scripts for the force constants and sums", "known_error": "In our tests of r²SCAN, 11 of 136 crystals with a measured structure had an imaginary mode, and in 7 crystals whose lowest mode was at 20i to 73i cm⁻¹, VASP's lay within 9 cm⁻¹ of it."}, "notes": ["The force constants are from frozen waves at 5 distinct wavevectors, on a superlattice that is at least 15 Å across. The softest waves were calculated again with more k-points.", "The electrons are smeared by 0.15 eV, which weakens any anomaly that comes from the Fermi surface.", "The zone's boundary is listed only where a wave doubles the cell.", "The k-points can move a metal's low modes far: in our tests a denser mesh raised one by half in one metal, and made a large imaginary one real in another.", "The spectrum is that of this magnetic state, and weak moments that the real metal lacks could hide an instability.", "The dispersion's lines are in the reciprocal axes of the conventional cell, and run from Γ up to the wave that doubles the primitive cell. A point with * is interpolated, which is least sure for the lowest branches, and can make a real mode imaginary. A mode with * that lies below the lowest calculated one may be the interpolation's own error.", "A negative frequency is an imaginary one.", "Wavevectors q are in the reciprocal axes of the conventional cell.", "The remaining notes are on the crystal's structure and ground state.", "r²SCAN can give a metal moments that are too large, or that the real one lacks, and can choose the wrong order."], "caution": "Some of these results are doubtful; see the notes after them.", "values": {"has_imaginary_modes": true, "most_imaginary_frequency_cm-1": -65, "most_imaginary_at": "q = (0, 0, 1)", "highest_frequency_cm-1": 590, "optical_frequencies_at_gamma_cm-1": [-55, -40, -22, 14, 49, 49, 51, 54, 61, 63, 69, 70, 70, 71, 72, 73, 75, 90, 92, 93, 97, 98, 102, 102, 117, 119, 119, 119, 124, 126, 133, 136, 149, 154, 157, 165, 168, 170, 176, 176, 178, 179, 181, 182, 187, 194, 203, 206, 210, 216, 217, 226, 234, 260, 276, 279, 289, 291, 305, 356, 359, 386, 407, 416, 418, 418, 420, 422, 423, 434, 438, 442, 443, 444, 444, 449, 466, 555, 558, 566, 590], "frequencies_at_zone_boundary_cm-1": {"q = (0, 0, 1)": [-65, -46, 12, 28, 33, 38, 38, 43, 46, 51, 53, 59, 62, 66, 67, 72, 75, 78, 78, 82, 91, 93, 102, 103, 103, 103, 105, 107, 112, 121, 121, 122, 133, 135, 137, 145, 156, 161, 165, 166, 169, 173, 177, 178, 180, 183, 184, 187, 194, 197, 207, 207, 214, 216, 226, 239, 261, 274, 278, 289, 291, 306, 357, 364, 389, 405, 415, 415, 418, 421, 422, 425, 433, 442, 444, 444, 446, 451, 459, 459, 536, 555, 566, 590], "q = (1/2, 1/2, 0)": [-61, -44, -42, -32, 21, 38, 43, 46, 46, 48, 52, 54, 58, 61, 67, 72, 75, 81, 82, 83, 85, 95, 96, 99, 101, 101, 105, 105, 113, 116, 127, 133, 135, 135, 136, 136, 139, 142, 145, 152, 165, 166, 176, 180, 193, 195, 196, 198, 208, 209, 211, 212, 213, 214, 252, 253, 263, 265, 273, 273, 308, 310, 364, 367, 374, 375, 416, 417, 417, 424, 428, 433, 435, 436, 442, 445, 446, 447, 450, 460, 552, 553, 572, 581], "q = (0, 1/2, 1/2)": [-53, -53, 18, 18, 29, 29, 46, 46, 51, 51, 54, 54, 69, 69, 70, 70, 81, 81, 83, 83, 87, 87, 95, 95, 102, 102, 105, 105, 114, 114, 121, 121, 129, 129, 133, 133, 157, 157, 165, 165, 175, 175, 176, 176, 184, 184, 192, 192, 192, 192, 214, 214, 222, 222, 224, 224, 261, 261, 286, 286, 302, 302, 357, 357, 397, 397, 417, 417, 420, 420, 421, 421, 439, 439, 443, 443, 445, 445, 459, 459, 548, 548, 581, 581], "q = (1/2, 0, 1/2)": [-49, -49, -46, -46, 36, 36, 47, 47, 53, 53, 59, 59, 62, 62, 67, 67, 79, 79, 82, 82, 90, 90, 96, 96, 99, 99, 107, 107, 111, 111, 117, 117, 132, 132, 140, 140, 143, 143, 151, 151, 165, 165, 177, 177, 192, 192, 197, 197, 209, 209, 214, 214, 217, 217, 251, 251, 265, 265, 272, 272, 310, 310, 364, 364, 376, 376, 417, 417, 420, 420, 429, 429, 438, 438, 444, 444, 446, 446, 454, 454, 554, 554, 576, 576]}, "dispersion_cm-1": {"(ζ, 0, 0)": {"ζ = 0": [-55, -40, -22, 0, 0, 0, 14, 49, 49, 51, 54, 61, 63, 69, 69, 70, 71, 72, 73, 75, 90, 92, 93, 97, 98, 102, 102, 117, 119, 119, 119, 124, 126, 133, 136, 149, 154, 157, 165, 168, 170, 176, 176, 178, 179, 181, 182, 187, 194, 203, 206, 210, 216, 217, 226, 234, 260, 276, 279, 289, 291, 305, 356, 359, 386, 407, 416, 418, 418, 420, 422, 423, 434, 438, 442, 443, 444, 444, 449, 466, 555, 558, 566, 590], "ζ = 1/2*": [-60, -54, -43, -25, 35, 40, 42, 51, 53, 55, 55, 60, 66, 67, 67, 69, 70, 71, 78, 88, 92, 93, 94, 96, 96, 102, 106, 109, 111, 112, 114, 122, 130, 134, 138, 140, 141, 145, 148, 152, 164, 165, 177, 178, 192, 193, 195, 199, 208, 210, 212, 216, 216, 217, 251, 251, 265, 265, 271, 273, 310, 310, 363, 365, 375, 378, 417, 417, 417, 424, 426, 432, 438, 440, 442, 445, 445, 446, 447, 460, 553, 555, 572, 579], "ζ = 3/4*": [-66, -51, -33, 13, 42, 43, 44, 50, 51, 52, 56, 59, 61, 62, 68, 71, 76, 79, 79, 81, 89, 94, 98, 99, 102, 104, 105, 110, 111, 113, 124, 124, 125, 129, 138, 144, 146, 152, 155, 159, 165, 168, 177, 178, 187, 188, 194, 197, 205, 205, 209, 211, 214, 221, 224, 244, 266, 271, 273, 285, 298, 309, 358, 367, 379, 393, 415, 416, 418, 422, 425, 430, 435, 443, 444, 444, 445, 446, 456, 459, 541, 560, 562, 587], "ζ = 1": [-65, -46, 12, 28, 33, 38, 38, 43, 46, 51, 53, 59, 62, 66, 67, 72, 75, 78, 78, 82, 91, 93, 102, 103, 103, 103, 105, 107, 112, 121, 121, 122, 133, 135, 137, 145, 156, 161, 165, 166, 169, 173, 177, 178, 180, 183, 184, 187, 194, 197, 207, 207, 214, 216, 226, 239, 261, 274, 278, 289, 291, 306, 357, 364, 389, 405, 415, 415, 418, 421, 422, 425, 433, 442, 444, 444, 446, 451, 459, 459, 536, 555, 566, 590]}, "(0, ζ, 0)": {"ζ = 0": [-55, -40, -22, 0, 0, 0, 14, 49, 49, 51, 54, 61, 63, 69, 69, 70, 71, 72, 73, 75, 90, 92, 93, 97, 98, 102, 102, 117, 119, 119, 119, 124, 126, 133, 136, 149, 154, 157, 165, 168, 170, 176, 176, 178, 179, 181, 182, 187, 194, 203, 206, 210, 216, 217, 226, 234, 260, 276, 279, 289, 291, 305, 356, 359, 386, 407, 416, 418, 418, 420, 422, 423, 434, 438, 442, 443, 444, 444, 449, 466, 555, 558, 566, 590], "ζ = 1/2*": [-61, -42, -13, 25, 31, 32, 46, 50, 52, 53, 54, 56, 60, 66, 69, 74, 79, 80, 83, 84, 89, 90, 92, 95, 97, 98, 109, 110, 112, 116, 120, 121, 128, 131, 133, 133, 157, 157, 162, 167, 174, 176, 176, 178, 184, 184, 188, 191, 192, 194, 213, 214, 222, 222, 223, 224, 260, 261, 286, 286, 301, 303, 356, 357, 395, 399, 415, 417, 418, 421, 421, 424, 439, 439, 442, 444, 444, 445, 455, 463, 543, 553, 581, 581], "ζ = 1": [-65, -46, 12, 28, 33, 38, 38, 43, 46, 51, 53, 59, 62, 66, 67, 72, 75, 78, 78, 82, 91, 93, 102, 103, 103, 103, 105, 107, 112, 121, 121, 122, 133, 135, 137, 145, 156, 161, 165, 166, 169, 173, 177, 178, 180, 183, 184, 187, 194, 197, 207, 207, 214, 216, 226, 239, 261, 274, 278, 289, 291, 306, 357, 364, 389, 405, 415, 415, 418, 421, 422, 425, 433, 442, 444, 444, 446, 451, 459, 459, 536, 555, 566, 590]}, "(0, 0, ζ)": {"ζ = 0": [-55, -40, -22, 0, 0, 0, 14, 49, 49, 51, 54, 61, 63, 69, 69, 70, 71, 72, 73, 75, 90, 92, 93, 97, 98, 102, 102, 117, 119, 119, 119, 124, 126, 133, 136, 149, 154, 157, 165, 168, 170, 176, 176, 178, 179, 181, 182, 187, 194, 203, 206, 210, 216, 217, 226, 234, 260, 276, 279, 289, 291, 305, 356, 359, 386, 407, 416, 418, 418, 420, 422, 423, 434, 438, 442, 443, 444, 444, 449, 466, 555, 558, 566, 590], "ζ = 1/2*": [-55, -52, -13, 25, 26, 34, 40, 42, 44, 48, 55, 57, 65, 66, 67, 69, 70, 72, 75, 88, 91, 92, 93, 94, 100, 102, 105, 114, 118, 120, 121, 125, 125, 136, 137, 147, 155, 159, 164, 167, 170, 175, 177, 178, 179, 181, 183, 187, 194, 201, 206, 208, 215, 216, 226, 236, 261, 275, 279, 289, 291, 305, 356, 361, 388, 406, 415, 418, 419, 421, 422, 422, 434, 441, 442, 444, 445, 450, 450, 463, 548, 555, 566, 590], "ζ = 1": [-65, -46, 12, 28, 33, 38, 38, 43, 46, 51, 53, 59, 62, 66, 67, 72, 75, 78, 78, 82, 91, 93, 102, 103, 103, 103, 105, 107, 112, 121, 121, 122, 133, 135, 137, 145, 156, 161, 165, 166, 169, 173, 177, 178, 180, 183, 184, 187, 194, 197, 207, 207, 214, 216, 226, 239, 261, 274, 278, 289, 291, 306, 357, 364, 389, 405, 415, 415, 418, 421, 422, 425, 433, 442, 444, 444, 446, 451, 459, 459, 536, 555, 566, 590]}}, "density_of_states": {"bin_width_cm-1": 40, "percent_of_modes": [3, 14, 14, 11, 11, 8, 5, 3, 1, 3, 9, 8, 0, 2, 2], "percent_imaginary": 4.1}, "mean_frequency_cm-1": null, "zero_point_energy_meV_per_atom": null, "vibrational_entropy_J_per_K_mol_atoms": null, "isochoric_heat_capacity_J_per_K_mol_atoms": null}, "structure": {"cell": {"a": 7.89, "b": 10.523, "c": 12.088}, "sites": [["Ba", "4a", 0, 0, 0.25], ["Zr", "8j", 0.1293, 0.3235, 0], ["F", "4d", 0.5, 0, 0], ["F", "8j", 0.132, 0.7188, 0], ["F", "16k", 0.1027, 0.1921, 0.1221], ["F", "16k", 0.2465, 0.0832, 0.381]], "relaxed_in": "r²SCAN", "starting_structure": "a calculated one from the Alexandria database"}, "ground_state": {"method": "r²SCAN", "program": "our DFT code", "energy_above_hull_meV_per_atom": 106, "magnetic_order": "ferromagnetic", "kind_of_order_is_decided_in_this_method": false}, "notes_on_the_results": {"notes": ["There are imaginary modes at 5 of the 5 wavevectors that were calculated. The lowest calculated mode is 65i cm⁻¹ at the zone-boundary point q = (0, 0, 1). It has 81% of its kinetic energy on F and 14% on Zr. F moves furthest. So in r²SCAN the crystal would distort at 0 K, but that functional can invent such a mode in a magnetic metal. In our test it gave a stable ferromagnet (hcp Co) a mode of about 250i cm⁻¹ in two codes, where PBEsol has a real one at 266 cm⁻¹.", "The sums over the modes don't count as values, since they need every mode to be real. With every imaginary mode, which is 4.1% of all, taken as a real one of the same size, the sums over the zone give a mean frequency of 217 cm⁻¹, a zero-point energy of 40.4 meV per atom, and at 298 K an entropy of 32.8 and a heat capacity of 22.1 J/(K·mol of atoms). The lowest gap in the spectrum runs from 311 to 356 cm⁻¹.", "It's calculated as a metal, without LO–TO splitting, so if the real crystal has a gap, the top of each band of modes may be too low.", "The forces are those of its calculated ferromagnetic order at 0 K.", "The remaining notes are on the crystal's structure and ground state.", "The magnetic order is undecided, since a rougher run with opposed spins, which are slight within the atomic spheres, ended near or below parallel spins and wasn't followed up.", "The ground state's Fermi level lies about 0.1 eV below a gap of about 6.8 eV, with 2 holes between them for every 28 atoms. The crystal's carriers and moments are those of holes in its anions' p bands. A functional without exact exchange spreads such holes too far, and so can a hybrid on the same symmetric structure. A real crystal would probably trap them, on single anions or in bonds between two, and not be a magnetic metal."]}, "run_times": {"this_property": ["Our DFT code, r²SCAN single point, 216 runs (spin-polarised): from 34 s (28 atoms, 128 k-points) to 9.9 min (56 atoms, 128 k-points) on 16 vCPUs, summing to 13 h.", "phonopy, phonon spectrum and thermal properties from given force constants (28 atoms): 4 s on 4 vCPUs (AMD EPYC).", "phonopy, phonon density of states from given force constants (28 atoms): 2 s on 4 vCPUs (AMD EPYC).", "phonopy, phonon dispersion from given force constants (28 atoms): 2 s on 4 vCPUs (AMD EPYC).", "Together these used 202 vCPU-hours."]}}